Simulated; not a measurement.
{"formula": "TiPt3Al2", "space_group": "P-3m1", "property": "relaxed structure and formation energy", "method": {"name": "r²SCAN", "program": "our DFT code", "known_error": "On alloys and other crystals with few anions or none in our tests, it missed measured formation enthalpies by 0.05 eV per atom and volumes by 1.5% on average. Its competing phases and elements may have used any of our builds. Put on one zero, their energies agreed within 0.13 meV per atom in nine of ten, but about one magnetic run in fifty ended in another state."}, "notes": ["A learned potential took the relaxation's first steps, and DFT finished it. No distortion of lower symmetry was looked for, except any that an order of spins or orbitals brings, so the crystal may be unstable against one.", "The values with spin–orbit coupling rest on a further run, with no atom moved. All the others leave it out. In our tests on six compounds, our DFT code and VASP differed by 0.01 eV per atom on average in the coupling's effect on the formation energy.", "The hull is built from a list of measured and predicted phases of these elements, in the same method. Most of those were relaxed by a learned potential and then loosely by DFT, which in a few left the potential's cell as it was.", "In our tests the cohesive energies of 22 transition metals missed by 0.4 eV per atom on average, and a compound carries its elements' errors in proportion.", "The states at the Fermi level are averaged over about 0.1 eV.", "A label such as Pt1 counts that element's sites, in the structure's order.", "The formation energy is relative to ω-Ti (lower in r²SCAN than its usual form), fcc Pt and fcc Al.", "Our list of phases has no other structure of this formula, so none was compared."], "values": {"formation_energy_eV_per_atom": -0.995, "energy_above_hull_meV_per_atom": 80, "cohesive_energy_eV_per_atom": 5.81, "band_gap_eV": 0.0, "states_at_fermi_level_per_eV_per_atom": 0.52, "unenhanced_sommerfeld_coefficient_mJ_per_K2_per_mol_of_atoms": 1.22, "density_g_per_cm3": 12.66, "volume_Å3_per_atom": 15.02, "magnetic_order": "none", "formation_energy_with_spin_orbit_eV_per_atom": -0.972, "band_gap_with_spin_orbit_eV": 0.0, "states_at_fermi_level_with_spin_orbit_per_eV_per_atom": 0.51, "dimensions_of_bonding": 3, "is_polar": false, "nearest_neighbours_Å": {"Pt–Al": 2.49, "Ti–Pt": 2.64}, "neighbours": {"Ti": "8 Pt at 2.64 to 2.82 Å and 6 Al (3 at 3.06 and 3 at 3.13 Å)", "Pt1": "5 Al (1 at 2.49, 3 at 2.56 and 1 at 3.07 Å), 3 Ti at 2.77 Å and 3 Pt at 2.98 Å", "Pt2": "7 Al (3 at 2.64, 3 at 2.71 and 1 at 2.77 Å), 1 Ti at 2.82 Å and 6 Pt (3 at 2.98 and 3 at 3.03 Å)", "Pt3": "4 Al (3 at 2.61 and 1 at 2.89 Å), 4 Ti (1 at 2.64 and 3 at 2.74 Å) and 3 Pt at 2.92 Å", "Al1": "8 Pt (6 at 2.61 and 2 at 3.07 Å) and 6 Ti at 3.13 Å", "Al2": "8 Pt (2 at 2.49 and 6 at 2.64 Å) [cube]", "Al3": "8 Pt at 2.56 to 2.89 Å and 3 Ti at 3.06 Å"}, "shortest_distances_of_other_pairs_Å": {"Al–Al": 3.15}, "lowest_mixture_of_other_formulas": [{"formula": "PtAl", "space_group": "P2_13", "share_of_atoms": 0.667, "formation_energy_eV_per_atom": -1.11, "structure_is_from": "the Materials Project"}, {"formula": "TiPt", "space_group": "P2_1/m", "share_of_atoms": 0.333, "formation_energy_eV_per_atom": -1.005, "structure_is_by_analogy": true}], "energy_above_that_mixture_meV_per_atom": 80}, "structure": {"cell": {"a": 4.326, "c": 11.119}, "sites": [["Ti", "2d", "1/3", "2/3", 0.169], ["Pt", "2c", 0, 0, 0.2764], ["Pt", "2d", "1/3", "2/3", 0.423], ["Pt", "2d", "1/3", "2/3", 0.9316], ["Al", "1a", 0, 0, 0], ["Al", "1b", 0, 0, 0.5], ["Al", "2d", "1/3", "2/3", 0.672]], "relaxed_in": "r²SCAN", "before_relaxation": {"source": "a calculated one from the Alexandria database", "space_group": "P-3m1", "cell": {"a": 4.358, "c": 11.159}, "sites": [["Ti", "2d", "1/3", "2/3", 0.1689], ["Pt", "2c", 0, 0, 0.2752], ["Pt", "2d", "1/3", "2/3", 0.4229], ["Pt", "2d", "1/3", "2/3", 0.9309], ["Al", "1a", 0, 0, 0], ["Al", "1b", 0, 0, 0.5], ["Al", "2d", "1/3", "2/3", 0.6735]]}}, "notes_on_the_results": {"notes": ["No lower state came from starting with parallel or opposed spins."]}, "run_times": {"relaxation_and_ground_state": ["The learned potential PET-MAD, first guess at the structure, which DFT may not use (12 atoms): 14 s on 4 vCPUs (AMD EPYC).", "Our DFT code, r²SCAN single point, 8 runs (12 atoms): from 9 s (243 k-points, light settings) to 26 s (243 k-points, spin-polarised, light settings) on 4 vCPUs (Intel Xeon), summing to 2.2 min.", "Our DFT code, r²SCAN single point, 4 runs (24 atoms, 128 k-points, spin-polarised, light settings): 11 to 30 s each on 16 vCPUs, summing to 72 s.", "Our DFT code, r²SCAN relaxation (12 atoms, 243 k-points, 5 steps): 6 s on 16 vCPUs (Intel Xeon).", "Our DFT code, r²SCAN single point with band energies (12 atoms, 243 k-points, bands at 139 k-points): 12 s on 16 vCPUs (Intel Xeon).", "Our DFT code, r²SCAN single point with density of states (12 atoms, 144 k-points, 1,152-point k-mesh for the density of states): 7 s on 16 vCPUs (AMD EPYC).", "Our DFT code, r²SCAN+SOC single point with density of states (12 atoms, 144 k-points, 1,152-point k-mesh for the density of states): 27 s on 16 vCPUs (Intel Xeon).", "Together these used 43 vCPU-minutes."]}}